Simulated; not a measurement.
{"material": "amorphous SiO₂/largely crystalline HfO₂ with an oxide layer of 50% B and 50% Ca, at 10.9×10¹⁴ cations/cm²", "family": "thinner and thicker dipole layers between amorphous silica and largely crystalline hafnia", "design": {"dopant": "B", "codopant": "Ca", "share": 50, "cations": 12}, "added_cations_1e14_per_cm2": {"B": 5.44, "Ca": 5.44}, "method": "Learned potentials made this structure. NEP89 quenched the two films, and PET-MAD relaxed them, and then, with every mass set to 25 u, melted the middle of the stack at 5000 K, held it at 3200 K for 4.5 ps, cooled it to 1400 K in 9 ps and then to 100 K, and relaxed it. r²SCAN at 500 eV (PAW, Γ point, dipole correction) then relaxed it for up to 12 steps, towards 0.12 eV/Å. Atoms tagged 0 stayed where the potentials put them, and those tagged 2 moved as one body. The undoped stacks' and crystalline oxides' values were calculated beforehand in the DFT code, with the same PAW files. A threshold shift is the vacuum step of a blank, which is the same stack with a layer of HfO₂, less this stack's. The blank's layer has as many cations as this one. What HSE06 adds to the blank is taken from a blank with eight. No cell was tested for whether bonds still join the silica to the hafnia.", "check_against_measurements": "At this dose the method failed its check. With La, Al and Y, mean shifts from the blank were 0.37 V off, where predicting no shift gives 0.29, though the three came out in the measured order. From the stack with no layer, which wasn't the check's zero, they were 0.20 V off. The measured values were interpolated or scaled from other doses, and the other elements and quantities are unchecked at this one. No measured shift was compared for B. No measured shift was compared for Ca.", "limits": "There is no silicon channel, gate metal or fixed charge, and the layer was put at the interface by hand. The potentials have no explicit long-range electrostatics. PET-MAD's energies favour large dipoles more than r²SCAN's do, so it probably exaggerates differences between layers. The slab's free faces can set its gap. The melt's height is fixed by an assumed volume for each oxide, which the added thickness mostly repeats.", "note": "This is one small glass. Its step scatters from glass to glass by 0.6 to 1.2 V, depending on the layer, so only the mean of many is a prediction. A state's shares are as the DFT code divides it among the atoms, and another division would give other shares.", "zero_of_the_shifts": "The blank only adds HfO₂ to HfO₂, which should shift nothing, yet its vacuum step lies 0.41 ± 0.05 V from that of the stack with no layer, for an unknown cause. So the zero of these shifts is unsure by about that much, and those from the blank were mostly more negative than the measured ones.", "threshold_shift_of_all_cells_V": {"mean": -0.853, "standard_error": 0.074, "cells": 128, "mean_from_the_stack_with_no_layer": -0.443}, "r2SCAN": {"vacuum_step_hafnia_less_silica_eV": -0.961, "slab_gap_eV": 3.716, "highest_filled_state_shares": {"O": 0.94, "Si": 0.01, "Hf": 0.01, "Ca": 0.04, "B": 0.0}, "lowest_empty_state_shares": {"O": 0.39, "Si": 0.0, "Hf": 0.61, "Ca": 0.0, "B": 0.0}, "threshold_shift_V": -0.834, "largest_force_left_eV_per_angstrom": 0.077, "dopants": {"B": {"effective_coordination_number": 2.94, "oxygen_bond_angstrom": 1.372, "share_of_its_oxygens_on_Si": 0.38, "share_of_its_oxygens_on_Hf": 0.31}, "Ca": {"effective_coordination_number": 4.84, "oxygen_bond_angstrom": 2.345, "share_of_its_oxygens_on_Si": 0.35, "share_of_its_oxygens_on_Hf": 0.52}}, "Si_O_Si_bridges": 40, "oxygens_on_one_Si": 15, "O_O_bonds": 0}, "structure_from_the_learned_potentials": {"cell_angstrom": [10.5, 10.5, 30.0], "elements": "O O O O O O O O O O Si O O Si O Si O Si Si Si O O Si O Si Si O O O O O O O O O Si Si Si Si O O O O Si Si Si Si O O O O O O Si O Si Si Si O Si Si O O O Si O O O O O O O O O Hf O O Hf O O O O Hf Hf O Hf Hf O O O O O O O Hf Hf Hf O O O Hf O O O O Hf O O O O O Hf Hf O O O O Hf O O O Hf Hf O O Hf Hf O O O Hf O Hf O O Hf Hf O Hf O Hf O O O Ca B O O O O O O O Ca O O B O O Ca Ca O B O Ca B B O O Ca B", "tags": "111111010110011001101100110001111110100000001100101011010100010101000000212212122222111121121111122112211112221212222211212122112222211111212211111111111111111111111111111", "positions_angstrom": [[1.671, 5.021, 11.428], [2.181, 7.607, 11.891], [9.534, 10.378, 10.92], [1.436, 0.419, 9.959], [9.915, 3.985, 10.456], [10.192, 4.346, 13.084], [4.453, 9.65, 6.898], [9.132, 10.257, 13.538], [8.537, 1.467, 6.449], [7.733, 8.836, 11.913], [2.825, 6.1, 11.84], [7.376, 3.233, 5.136], [0.946, 4.693, 7.138], [3.902, 1.704, 12.431], [5.869, 0.009, 10.705], [6.876, 3.673, 9.06], [5.668, 2.308, 6.661], [8.352, 4.159, 17.85], [1.816, 1.951, 10.314], [7.638, 4.477, 6.177], [7.439, 4.757, 10.076], [6.96, 2.121, 9.554], [7.037, 1.801, 5.922], [3.736, 7.984, 8.957], [5.381, 9.218, 14.704], [10.451, 10.317, 9.616], [4.227, 7.091, 6.55], [0.634, 2.072, 6.73], [2.06, 8.692, 7.032], [10.0, 7.024, 16.312], [3.42, 5.727, 13.281], [3.93, 6.018, 10.633], [8.068, 2.831, 18.696], [0.996, 2.465, 11.632], [9.028, 6.118, 11.502], [10.15, 5.696, 7.162], [8.991, 5.536, 13.064], [1.544, 3.213, 7.468], [5.978, 0.838, 9.309], [6.539, 0.26, 5.545], [0.088, 8.867, 8.864], [5.784, 6.479, 8.527], [7.687, 3.846, 7.675], [4.573, 2.698, 7.787], [6.169, 9.175, 11.626], [4.806, 7.044, 9.735], [0.469, 8.68, 7.282], [9.09, 5.178, 6.037], [5.67, 7.904, 10.778], [5.279, 3.87, 8.702], [8.365, 5.188, 19.168], [10.352, 9.984, 6.506], [3.335, 1.938, 10.956], [9.206, 9.414, 12.169], [9.738, 0.863, 8.636], [0.459, 3.996, 11.686], [5.798, 6.813, 6.92], [8.982, 5.256, 10.12], [4.536, 1.378, 8.743], [9.944, 0.983, 7.036], [3.575, 8.362, 7.368], [9.514, 6.774, 14.035], [6.461, 5.6, 6.091], [4.118, 8.172, 14.993], [6.073, 9.755, 6.761], [5.294, 2.178, 12.831], [9.519, 5.755, 8.655], [6.605, 8.215, 6.609], [3.15, 3.108, 7.127], [6.627, 10.364, 8.177], [1.504, 2.949, 9.055], [10.481, 7.232, 6.765], [4.665, 1.422, 23.046], [2.792, 6.761, 17.221], [1.163, 8.143, 24.436], [1.16, 9.397, 22.853], [4.519, 4.744, 18.632], [6.412, 5.559, 23.335], [4.482, 8.836, 18.766], [1.165, 6.672, 23.048], [6.411, 4.184, 24.806], [8.159, 9.399, 22.853], [9.912, 5.56, 23.336], [4.665, 2.892, 24.437], [5.133, 5.725, 16.155], [1.268, 10.106, 20.578], [8.011, 9.824, 20.593], [1.353, 1.606, 19.752], [8.162, 6.674, 23.046], [6.433, 8.393, 20.856], [6.306, 0.392, 21.191], [1.166, 4.146, 22.856], [0.849, 10.216, 18.569], [4.557, 6.714, 20.152], [3.194, 6.415, 15.156], [1.108, 6.541, 20.488], [4.614, 6.763, 18.09], [2.914, 1.744, 24.863], [2.912, 4.185, 24.814], [1.381, 1.802, 17.344], [8.05, 3.691, 20.615], [9.908, 1.745, 24.863], [2.914, 6.995, 24.864], [1.773, 9.7, 12.896], [6.635, 7.134, 18.131], [0.913, 5.703, 17.382], [9.905, 0.002, 21.201], [6.412, 9.435, 24.811], [8.163, 1.427, 23.037], [4.663, 6.674, 23.044], [3.202, 0.125, 21.148], [9.91, 0.309, 23.336], [4.602, 4.662, 20.617], [6.411, 6.993, 24.863], [9.912, 6.995, 24.862], [4.669, 9.398, 22.851], [4.66, 4.147, 22.855], [2.912, 0.309, 23.336], [2.22, 8.279, 20.671], [9.818, 2.894, 20.947], [1.162, 1.422, 23.053], [4.383, 8.637, 20.702], [4.664, 8.143, 24.435], [8.951, 8.047, 20.113], [2.913, 9.436, 24.805], [8.163, 2.893, 24.432], [4.738, 1.535, 20.47], [6.598, 5.417, 21.181], [8.163, 4.151, 22.85], [6.417, 1.742, 24.86], [8.162, 8.144, 24.437], [9.911, 4.187, 24.807], [6.415, 0.307, 23.335], [3.32, 3.001, 20.695], [7.915, 10.089, 18.689], [1.198, 3.466, 20.766], [7.376, 6.879, 19.93], [1.256, 4.73, 19.197], [1.163, 2.895, 24.44], [0.561, 7.178, 18.736], [2.914, 5.557, 23.34], [9.908, 9.436, 24.808], [10.1, 5.547, 21.272], [4.672, 1.317, 18.595], [5.937, 10.183, 17.542], [1.288, 8.52, 12.348], [7.162, 4.623, 16.804], [5.419, 9.407, 13.031], [6.691, 8.57, 15.377], [2.008, 4.585, 16.077], [1.294, 7.031, 14.762], [6.05, 3.067, 20.649], [5.307, 3.314, 16.049], [0.379, 2.917, 15.614], [9.765, 4.34, 17.065], [0.621, 0.938, 14.196], [10.474, 6.969, 15.011], [10.448, 8.366, 12.154], [7.657, 5.065, 13.743], [7.513, 6.587, 15.506], [6.57, 2.051, 14.636], [8.994, 1.744, 14.835], [5.802, 4.5, 16.37], [2.815, 1.206, 13.486], [3.503, 2.953, 17.406], [1.678, 0.396, 13.502], [1.164, 1.094, 18.446], [2.671, 5.398, 21.252], [5.295, 0.205, 15.363], [9.662, 8.742, 17.953], [9.69, 0.821, 14.187]]}, "structure_after_r2SCAN": {"cell_angstrom": [10.5, 10.5, 30.0], "elements": "O O O O O O O O O O Si O O Si O Si O Si Si Si O O Si O Si Si O O O O O O O O O Si Si Si Si O O O O Si Si Si Si O O O O O O Si O Si Si Si O Si Si O O O Si O O O O O O O O O Hf O O Hf O O O O Hf Hf O Hf Hf O O O O O O O Hf Hf Hf O O O Hf O O O O Hf O O O O O Hf Hf O O O O Hf O O O Hf Hf O O Hf Hf O O O Hf O Hf O O Hf Hf O Hf O Hf O O O Ca B O O O O O O O Ca O O B O O Ca Ca O B O Ca B B O O Ca B", "tags": "111111010110011001101100110001111110100000001100101011010100010101000000212212122222111121121111122112211112221212222211212122112222211111212211111111111111111111111111111", "positions_angstrom": [[1.689, 5.007, 11.357], [2.297, 7.572, 11.829], [9.611, 10.436, 10.945], [1.474, 0.422, 9.925], [9.901, 3.964, 10.448], [10.244, 4.386, 13.055], [4.453, 9.65, 6.898], [9.244, 10.13, 13.547], [8.537, 1.467, 6.449], [7.835, 8.808, 11.803], [2.877, 6.048, 11.77], [7.376, 3.233, 5.136], [0.946, 4.693, 7.138], [3.961, 1.76, 12.369], [5.907, -0.015, 10.682], [6.876, 3.673, 9.06], [5.668, 2.308, 6.661], [8.506, 4.215, 17.647], [1.824, 1.955, 10.305], [7.638, 4.477, 6.177], [7.441, 4.752, 10.079], [6.96, 2.121, 9.552], [7.037, 1.801, 5.922], [3.736, 7.984, 8.957], [5.462, 9.267, 14.633], [10.479, 10.327, 9.609], [4.227, 7.091, 6.55], [0.634, 2.072, 6.73], [2.06, 8.692, 7.032], [10.109, 7.12, 16.163], [3.508, 5.638, 13.18], [3.966, 5.955, 10.559], [8.258, 2.906, 18.53], [0.995, 2.458, 11.621], [9.068, 6.138, 11.452], [10.15, 5.696, 7.162], [9.042, 5.581, 13.016], [1.544, 3.213, 7.468], [5.978, 0.838, 9.309], [6.539, 0.26, 5.545], [0.088, 8.867, 8.864], [5.784, 6.479, 8.527], [7.687, 3.846, 7.675], [4.573, 2.698, 7.787], [6.258, 9.144, 11.567], [4.813, 7.04, 9.721], [0.469, 8.68, 7.282], [9.09, 5.178, 6.037], [5.702, 7.874, 10.76], [5.279, 3.87, 8.702], [8.538, 5.281, 18.928], [10.352, 9.984, 6.506], [3.347, 1.996, 10.918], [9.301, 9.377, 12.123], [9.738, 0.863, 8.636], [0.476, 3.996, 11.649], [5.798, 6.813, 6.92], [8.984, 5.244, 10.105], [4.536, 1.378, 8.743], [9.944, 0.983, 7.036], [3.575, 8.362, 7.368], [9.594, 6.851, 13.911], [6.461, 5.6, 6.091], [4.218, 8.207, 14.908], [6.073, 9.755, 6.761], [5.361, 2.253, 12.708], [9.519, 5.755, 8.655], [6.605, 8.215, 6.609], [3.15, 3.108, 7.127], [6.627, 10.364, 8.177], [1.504, 2.949, 9.055], [10.481, 7.232, 6.765], [4.825, 1.6, 22.81], [2.946, 6.797, 17.068], [1.322, 8.321, 24.2], [1.32, 9.575, 22.617], [4.714, 4.851, 18.42], [6.571, 5.737, 23.1], [4.67, 8.94, 18.542], [1.325, 6.85, 22.812], [6.571, 4.362, 24.57], [8.319, 9.577, 22.617], [10.072, 5.738, 23.1], [4.824, 3.07, 24.202], [5.292, 5.789, 15.964], [1.438, 10.25, 20.368], [8.189, 9.964, 20.357], [1.519, 1.748, 19.521], [8.322, 6.852, 22.81], [6.623, 8.509, 20.598], [6.466, 0.512, 20.957], [1.325, 4.324, 22.62], [1.02, 10.346, 18.352], [4.681, 6.846, 19.934], [3.305, 6.425, 15.02], [1.257, 6.691, 20.27], [4.797, 6.884, 17.879], [3.074, 1.922, 24.628], [3.072, 4.363, 24.578], [1.536, 1.917, 17.113], [8.225, 3.835, 20.426], [10.067, 1.923, 24.627], [3.074, 7.173, 24.628], [1.901, 9.66, 12.844], [6.836, 7.208, 17.928], [1.042, 5.795, 17.205], [10.068, 0.168, 20.972], [6.572, 9.613, 24.575], [8.323, 1.605, 22.801], [4.822, 6.852, 22.808], [3.364, 0.283, 20.921], [10.07, 0.487, 23.101], [4.773, 4.808, 20.395], [6.571, 7.171, 24.627], [10.072, 7.173, 24.626], [4.828, 9.576, 22.615], [4.819, 4.325, 22.619], [3.072, 0.487, 23.1], [2.38, 8.428, 20.445], [9.999, 3.064, 20.773], [1.321, 1.6, 22.817], [4.568, 8.762, 20.475], [4.824, 8.321, 24.2], [9.171, 8.21, 19.883], [3.072, 9.614, 24.569], [8.322, 3.071, 24.196], [4.916, 1.681, 20.26], [6.774, 5.58, 20.948], [8.322, 4.329, 22.614], [6.577, 1.92, 24.624], [8.321, 8.322, 24.201], [10.071, 4.365, 24.571], [6.574, 0.485, 23.099], [3.495, 3.144, 20.472], [8.091, 10.216, 18.454], [1.382, 3.592, 20.559], [7.62, 7.005, 19.71], [1.384, 4.848, 18.993], [1.322, 3.073, 24.204], [0.736, 7.307, 18.507], [3.073, 5.735, 23.104], [10.067, 9.614, 24.572], [10.204, 5.754, 21.038], [4.833, 1.44, 18.394], [6.098, 10.31, 17.351], [1.407, 8.495, 12.272], [7.29, 4.643, 16.626], [5.546, 9.376, 12.975], [6.761, 8.665, 15.367], [2.144, 4.681, 15.872], [1.396, 7.086, 14.604], [6.222, 3.216, 20.452], [5.417, 3.377, 15.857], [0.5, 2.986, 15.394], [9.904, 4.412, 16.838], [0.716, 0.879, 14.132], [10.577, 7.046, 14.866], [10.572, 8.365, 12.017], [7.716, 5.122, 13.709], [7.625, 6.692, 15.473], [6.67, 2.09, 14.494], [9.088, 1.696, 14.739], [5.938, 4.553, 16.177], [2.901, 1.195, 13.41], [3.645, 3.057, 17.245], [1.782, 0.356, 13.443], [1.327, 1.219, 18.223], [2.818, 5.541, 21.018], [5.367, 0.286, 15.202], [9.844, 8.908, 17.709], [9.786, 0.746, 14.137]]}, "run_times": ["melt and quench of 2 cells with the learned potential PET-MAD, 64 runs (171 atoms): 2,069 to 6,524 s each on 4 vCPUs (AMD EPYC, Intel Xeon).", "r²SCAN relaxation, 128 runs (171 atoms): 123 to 849 s each on 16 vCPUs (AMD EPYC, Intel Xeon).", "HSE06 single point, 4 runs (171 atoms): 473 to 707 s each on 16 vCPUs (AMD EPYC)."]}